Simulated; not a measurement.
{"formula": "C12H28BrN", "space_group": "I-4", "property": "refractive index and optical absorption", "method": {"name": "r²SCAN+rVV10 by independent particles, moved to HSE06's gap, without excitons, local fields, phonons or spin–orbit coupling", "program": "dft", "known_error": "In our tests on three crystals of molecules or rare-gas atoms the refractive index was 6 to 9% too high, partly because their relaxed cells are denser than the measured ones."}, "notes": ["The onsets rest on HSE06's gap, which is too narrow in such crystals, and leave out excitons, which lower a real edge and so take back much of that error, or reverse it. In our two tests, that gap lay 0.3 and 0.4 eV above the measured edge of absorption.", "The remaining notes are on the crystal's structure and ground state.", "In a crystal of molecules, the gap in r²SCAN+rVV10 was typically 35 to 45% narrower than by G₀W₀ in our tests."], "caution": "Some of these results are doubtful; see the notes after them.", "structure": {"cell": {"a": 8.095, "c": 10.469}, "sites": [["C", "8g", 0.0911, 0.1185, 0.9131], ["C", "8g", 0.1329, 0.7597, 0.621], ["C", "8g", 0.2041, 0.2413, 0.9785], ["H", "8g", -0.0048, 0.1821, 0.8593], ["H", "8g", 0.0448, 0.8475, 0.5806], ["H", "8g", 0.0437, 0.8375, 0.1539], ["H", "8g", 0.0624, 0.6544, 0.6576], ["H", "8g", 0.1427, 0.3048, 0.0578], ["H", "8g", 0.1801, 0.1964, 0.2995], ["H", "8g", 0.1776, 0.6871, 0.9843], ["N", "2a", 0, 0, 0], ["Br", "2c", 0, 0.5, 0.25]], "relaxed_in": "r²SCAN+rVV10", "starting_structure": "a measured one from the Crystallography Open Database"}, "values": {"refractive_index_at_long_wavelengths": 1.6, "electronic_permittivity": 2.56, "refractive_index_at_589_nm": 1.62, "refractive_index_at_589_nm_by_polarisation": {"across c": 1.62, "along c": 1.61}, "birefringence_at_long_wavelengths": 0.005, "birefringence_at_589_nm": 0.005, "abbe_number": 54, "onset_of_direct_absorption_at_1_per_μm_eV": 5.63, "onset_above_band_gap_eV": 0.1, "onset_of_direct_absorption_at_10_per_μm_eV": 6.62, "direct_absorption_at_589_nm_per_μm": 0, "efficiency_of_an_ideal_solar_cell_0.5_μm_thick_by_direct_absorption_percent": 0.0}, "ground_state": {"method": "r²SCAN+rVV10", "program": "dft", "energy_above_hull_meV_per_atom": 76, "magnetic_order": "none"}, "notes_on_the_results": {"notes": ["Every transition is moved up by 0.84 eV, which makes the least direct gap 5.53 eV, as in HSE06. That is also its band gap.", "The transition across r²SCAN+rVV10's least direct gap, at Γ, is weak: its Kane energy 2|p|²/m is 0.41 eV, as a mean over polarisations (0.00 across c and 1.2 along c). The first transition at that point whose mean Kane energy is 1 eV or more lies 2.35 eV higher.", "Some polarisation reaches 1 per μm at 5.55 eV, and at 5.67 eV all of them do, a spread of 0.12 eV. By axis, it is first reached at 5.67 eV across c and 5.55 eV along c.", "Up to 13 eV, the mean ε₂, smoothed by 0.1 eV, has peaks of 0.42 at 6.1 eV, 0.93 at 6.8 eV, 0.89 at 7.7 eV and 0.89 at 8.2 eV.", "Spin–orbit coupling, which is left out, narrows the least direct gap by 0.11 eV, and may move the onsets by as much.", "The remaining notes are on the crystal's structure and ground state.", "Its volume ends 5% smaller than in the measured structure from which it began. The calculation leaves out thermal and zero-point expansion."]}, "run_times": {"this_property": ["HSE06 single point with band energies (42 atoms, 16 k-points, bands at 2 k-points): 18 s on 16 vCPUs (AMD EPYC).", "r²SCAN+rVV10 single point with independent-particle optics (42 atoms, 4×4×4 k-mesh, 135 bands, k·p interpolation between the k-points): 21 s on 16 vCPUs (AMD EPYC).", "r²SCAN+rVV10 single point with independent-particle optics (42 atoms, 4×4×4 k-mesh, 1 k-point for the optics, 64 empty bands): 15 s on 16 vCPUs (AMD EPYC).", "Together these used 14 vCPU-minutes."]}}